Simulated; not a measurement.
{"formula": "K2NpTa3O12", "space_group": "R-3m", "property": "spin–orbit splittings at the band edges", "method": {"name": "r²SCAN with spin–orbit coupling", "program": "dft", "known_error": "In our tests on 11 semiconductors with no atom heavier than tellurium, r²SCAN's split-off energies were typically 5% under the measured ones (in Carrier and Wei, arXiv:cond-mat/0403409), while its gaps are usually too narrow, and its spin splittings have had only one test against measurement (Sakano et al., arXiv:1205.3005)."}, "notes": ["The bands, and so the gap, were made self-consistent with spin–orbit coupling, with no atom moved.", "The crystal has an inversion, which with time reversal keeps every level twofold, so no band's spins are split.", "Coordinates of k are in the reciprocal axes of the conventional cell.", "The remaining notes are on the crystal's structure and ground state.", "Where empty 5f levels set the gap, that in r²SCAN can be far narrower than a hybrid functional's, and we haven't tested it against measurement.", "With spin–orbit coupling a gap in r²SCAN is usually too narrow, so it needn't be nearer the real one than the gap without."], "structure": {"cell": {"a": 7.374, "c": 18.789}, "sites": [["K", "6c", 0, 0, 0.4035], ["Np", "3a", 0, 0, 0], ["Ta", "9d", 0.5, 0, 0.5], ["O", "18h", 0.1265, 0.8735, 0.1852], ["O", "18h", 0.1273, 0.8727, 0.9375]], "relaxed_in": "r²SCAN", "starting_structure": "a calculated one from the Alexandria database"}, "values": {"r²SCAN_gap_without_the_coupling_eV": 0.95, "r²SCAN_gap_with_the_coupling_eV": 0.79, "valence_top_at": "near k = (0.07, 0.07, 1.5)", "conduction_bottom_at": "zone-boundary point k = (0, 0, 1.5)", "valence_spin_splitting_meV": 0, "valence_spin_splitting_coefficient_α_eV_Å": 0, "conduction_spin_splitting_meV": 0, "conduction_spin_splitting_coefficient_α_eV_Å": 0}, "ground_state": {"method": "r²SCAN", "program": "dft", "energy_above_hull_meV_per_atom": 76, "magnetic_order": "none"}, "notes_on_the_results": {"notes": ["Without the coupling, neither edge is a threefold level that lies clear of the other bands, so no split-off energy is given."]}, "run_times": {"this_property": ["r²SCAN+SOC single point with band energies (18 atoms, 4×4×4 k-mesh, with a search for the band edges over many further k-points): 4.4 min on 16 vCPUs (Intel Xeon)."]}}